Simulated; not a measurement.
{"material": "amorphous Er₀.₈Ti₀.₂O₀.₉₇N₀.₄₂ on Ge", "family": "amorphous insulators on silicon, germanium and other cubic channels", "design": {"channel": "Ge", "host": "Er", "guest": "Ti", "share": 0.2, "nitrogen": 0.3}, "what": "one periodic stack of amorphous Er₀.₈Ti₀.₂O₀.₉₇N₀.₄₂ and Ge(001), with two interfaces", "formula": "Er43Ti11Ge88N27O62", "method": "A stack is periodic, with two abrupt interfaces on Ge(001), and has no native oxide, interlayer, hydrogen or fixed charge. The insulator has just enough extra anions to take the electrons of the faces' cut bonds. The insulator was melted and quenched between the faces by the learned potential PET-MAD, with every mass set to 25 u, under restraints that keep the channel whole, its back bonds free of anions, the anions apart and the film unpolarised. Then r²SCAN relaxed it for up to about eight steps at one k-point, with the channel's inner planes held, and lined up the two sides by the potentials at their atoms. The insulator's edges are medians over 6 cells of the glass alone, which PET-MAD quenched and r²SCAN relaxed. They are from PBE0 with 1/ε∞ of exact exchange, in one snapshot of PET-MAD's zero-point and 300 K vibrations. The channel's edges are HSE06's at r²SCAN's lattice, with the valence edge raised as spin–orbit coupling raises r²SCAN's. The code is our DFT code, but for the channel's lattice and spin–orbit shift and the glass's ε∞, which are VASP's.", "check_against_measurements": {"summary": "This method failed its check, against internal photoemission from one group on 12 channels and photoemission from seven groups on silicon. Between channels, a change in the insulator's conduction edge over the channel's valence edge was 0.68 eV off (root mean square), where 0.5 was allowed and predicting no change gives 0.70. A change of insulator was 0.69 eV off for electrons, against 0.64, and 0.87 for holes, against 0.92. Without silica, both were about twice as far off as predicting no change. Against internal photoemission, the conduction edges of insulators other than silica lay 0.5 eV too low on silicon, on average, and 0.5 eV too high on germanium. Barriers for holes were 0.7 eV too high on average, and Al₂O₃'s and HfO₂'s on silicon 0.9 to 2.3 eV too high. Nine of the alloy channels weren't compared, SiGe among them. The channel's gap, which the barrier for electrons subtracts, is unchecked, as are the density, the permittivity and the bonds.", "properties": {}}, "known_limit": "Where our DFT code holds a lanthanide's 4f shell in the core, it uses pslibrary's PAW files with an added f projector. That projector was set by agreement with VASP, so a repeat in VASP isn't wholly independent.", "caveats": ["The potential feels no long-range field, and it sets where the ions near the interface end up, and so the interface's dipole. Melting eight pairs again in r²SCAN moved their mean barriers by up to 0.7 eV, and the standard errors leave that out.", "A stack has a gap if r²SCAN gives it over 0.3 eV at its one k-point. The others are averaged in, and the mean is unsound if they are the majority.", "The learned potential treated Er as Y. DFT has Er with its 4f shell in the core, so the edges leave out any 4f levels.", "By our own rule, a cell is partly crystallised if its cations' strongest Bragg peak is over half a perfect crystal's. Glassy ones have 0.15 to 0.4 of it, and some lie between.", "The hybrid's gaps of these glasses can miss those of real films by about 2 eV either way. Silica's is 9.9 eV against a measured 8.9 (Afanas'ev and Stesmans, 2000)."], "this_stack": {"electron_barrier_ev": 2.103, "hole_barrier_ev": 1.452, "r2scan_gap_at_one_k_point_ev": 0.536}, "mean_of_all_stacks": {"electron_barrier_ev": null, "hole_barrier_ev": null, "percent_with_a_gap": 40.0}, "partly_crystallised": false, "strongest_bragg_peak_of_the_cations": 0.27, "mean_atom_of_the_channel_faces": {"bonds_to_insulator_anions": 1.875, "bonds_to_insulator_cations": 0.062, "bonds_along_the_face": 0.0, "share_with_under_four_bonds": 0.188}, "largest_force_left_ev_angstrom": 0.117, "quench_ps": 13.8, "structure_from_learned_potential": {"lattice_angstrom": [[11.361, 0.0, 0.0], [0.0, 11.361, 0.0], [0.0, 0.0, 33.307]], "sites_fractional": [["Ge", 0.0819, 0.0322, 0.4366], ["Ge", 0.2558, 0.2661, 0.42], ["Ge", 0.0034, 0.4761, 0.4383], ["Ge", 0.2857, 0.7537, 0.4227], ["Ge", 0.4724, 0.98, 0.426], ["Ge", 0.7591, 0.2619, 0.433], ["Ge", 0.4636, 0.4718, 0.434], ["Ge", 0.7449, 0.7479, 0.4206], ["Ge", 0.1153, 0.3816, 0.3811], ["Ge", 0.3749, 0.1259, 0.3817], ["Ge", 0.1385, 0.8762, 0.386], ["Ge", 0.3843, 0.6104, 0.381], ["Ge", 0.6192, 0.3748, 0.3893], ["Ge", 0.8886, 0.115, 0.3936], ["Ge", 0.6213, 0.8809, 0.3823], ["Ge", 0.8882, 0.612, 0.3899], ["Ge", 0.9947, 0.2444, 0.343], ["Ge", 0.2513, 0.0008, 0.3401], ["Ge", 0.0008, 0.7511, 0.3446], ["Ge", 0.2474, 0.499, 0.3401], ["Ge", 0.5046, 0.2506, 0.3421], ["Ge", 0.7584, 0.0046, 0.3438], ["Ge", 0.5009, 0.7475, 0.3405], ["Ge", 0.7478, 0.4994, 0.3444], ["Ge", 0.125, 0.125, 0.2985], ["Ge", 0.375, 0.375, 0.2985], ["Ge", 0.125, 0.625, 0.2985], ["Ge", 0.375, 0.875, 0.2985], ["Ge", 0.625, 0.125, 0.2985], ["Ge", 0.875, 0.375, 0.2985], ["Ge", 0.625, 0.625, 0.2985], ["Ge", 0.875, 0.875, 0.2985], ["Ge", 0.0, 0.0, 0.2558], ["Ge", 0.25, 0.25, 0.2558], ["Ge", 0.0, 0.5, 0.2558], ["Ge", 0.25, 0.75, 0.2558], ["Ge", 0.5, 0.0, 0.2558], ["Ge", 0.75, 0.25, 0.2558], ["Ge", 0.5, 0.5, 0.2558], ["Ge", 0.75, 0.75, 0.2558], ["Ge", 0.125, 0.375, 0.2132], ["Ge", 0.375, 0.125, 0.2132], ["Ge", 0.125, 0.875, 0.2132], ["Ge", 0.375, 0.625, 0.2132], ["Ge", 0.625, 0.375, 0.2132], ["Ge", 0.875, 0.125, 0.2132], ["Ge", 0.625, 0.875, 0.2132], ["Ge", 0.875, 0.625, 0.2132], ["Ge", 0.0, 0.25, 0.1705], ["Ge", 0.25, 0.0, 0.1705], ["Ge", 0.0, 0.75, 0.1705], ["Ge", 0.25, 0.5, 0.1705], ["Ge", 0.5, 0.25, 0.1705], ["Ge", 0.75, 0.0, 0.1705], ["Ge", 0.5, 0.75, 0.1705], ["Ge", 0.75, 0.5, 0.1705], ["Ge", 0.125, 0.125, 0.1279], ["Ge", 0.375, 0.375, 0.1279], ["Ge", 0.125, 0.625, 0.1279], ["Ge", 0.375, 0.875, 0.1279], ["Ge", 0.625, 0.125, 0.1279], ["Ge", 0.875, 0.375, 0.1279], ["Ge", 0.625, 0.625, 0.1279], ["Ge", 0.875, 0.875, 0.1279], ["Ge", 0.0002, 0.9975, 0.084], ["Ge", 0.2523, 0.2518, 0.0859], ["Ge", 0.9958, 0.4978, 0.0849], ["Ge", 0.2505, 0.751, 0.0855], ["Ge", 0.5017, 0.9982, 0.0818], ["Ge", 0.7482, 0.2532, 0.0856], ["Ge", 0.5029, 0.492, 0.085], ["Ge", 0.7476, 0.7512, 0.083], ["Ge", 0.1214, 0.3684, 0.0443], ["Ge", 0.3751, 0.1328, 0.0412], ["Ge", 0.1346, 0.8782, 0.0409], ["Ge", 0.371, 0.6149, 0.0461], ["Ge", 0.6276, 0.3705, 0.0395], ["Ge", 0.8685, 0.1269, 0.0439], ["Ge", 0.6254, 0.8712, 0.0349], ["Ge", 0.8608, 0.6118, 0.0418], ["Ge", 0.022, 0.2195, 0.0034], ["Ge", 0.2394, 0.0302, 0.9968], ["Ge", 0.0014, 0.7354, 0.0075], ["Ge", 0.2269, 0.5112, 0.0025], ["Ge", 0.5156, 0.2343, 0.9949], ["Ge", 0.7387, 0.0321, 0.9924], ["Ge", 0.5089, 0.7059, 0.9997], ["Ge", 0.7177, 0.5137, 0.9922], ["Er", 0.9116, 0.4907, 0.8391], ["N", 0.6779, 0.6328, 0.6617], ["O", 0.5742, 0.6666, 0.8176], ["N", 0.6871, 0.1831, 0.8754], ["Ti", 0.3223, 0.3098, 0.6636], ["Er", 0.1443, 0.1601, 0.518], ["N", 0.1027, 0.0974, 0.9821], ["N", 0.331, 0.4514, 0.7891], ["Er", 0.0095, 0.7084, 0.5937], ["N", 0.6089, 0.6142, 0.9694], ["Er", 0.5521, 0.2254, 0.7281], ["O", 0.8647, 0.0892, 0.8219], ["Er", 0.9996, 0.976, 0.9356], ["O", 0.713, 0.8788, 0.8084], ["O", 0.6481, 0.8906, 0.6298], ["O", 0.2243, 0.3441, 0.6187], ["O", 0.215, 0.8726, 0.8372], ["O", 0.924, 0.7955, 0.9658], ["O", 0.3934, 0.8205, 0.6194], ["N", 0.4417, 0.3881, 0.6338], ["Er", 0.804, 0.665, 0.5237], ["Er", 0.4984, 0.238, 0.8828], ["Er", 0.2147, 0.9484, 0.775], ["Er", 0.5314, 0.4673, 0.8106], ["Ti", 0.7376, 0.5545, 0.6167], ["O", 0.2065, 0.8779, 0.7095], ["O", 0.9182, 0.3463, 0.8824], ["N", 0.3974, 0.8493, 0.446], ["O", 0.1721, 0.6241, 0.64], ["O", 0.3851, 0.8475, 0.7819], ["O", 0.0868, 0.9669, 0.4854], ["O", 0.0747, 0.0827, 0.8879], ["O", 0.4232, 0.6202, 0.6961], ["N", 0.8243, 0.6731, 0.8541], ["O", 0.964, 0.2419, 0.5259], ["Er", 0.59, 0.1165, 0.5228], ["O", 0.8198, 0.0673, 0.947], ["O", 0.1898, 0.3614, 0.6987], ["Er", 0.0328, 0.2093, 0.8405], ["N", 0.3176, 0.0247, 0.5624], ["Ti", 0.1417, 0.739, 0.6813], ["N", 0.4585, 0.4213, 0.8692], ["N", 0.0119, 0.7988, 0.6573], ["N", 0.5652, 0.9013, 0.5445], ["O", 0.8636, 0.0894, 0.6492], ["O", 0.7713, 0.4533, 0.9473], ["Er", 0.8619, 0.973, 0.7686], ["O", 0.1137, 0.6326, 0.9883], ["N", 0.4905, 0.5494, 0.4816], ["Ti", 0.4137, 0.8934, 0.5683], ["O", 0.0193, 0.8452, 0.7869], ["Er", 0.7408, 0.2455, 0.813], ["O", 0.5248, 0.9158, 0.7008], ["O", 0.4358, 0.9167, 0.8813], ["N", 0.9411, 0.3349, 0.7923], ["O", 0.4106, 0.7509, 0.9591], ["N", 0.7108, 0.2495, 0.4879], ["Er", 0.0078, 0.9879, 0.6769], ["O", 0.9335, 0.3111, 0.6174], ["O", 0.6761, 0.3945, 0.6269], ["Ti", 0.699, 0.9081, 0.5782], ["N", 0.3843, 0.0848, 0.7473], ["Er", 0.5053, 0.7528, 0.4924], ["O", 0.0775, 0.5965, 0.8946], ["N", 0.3407, 0.3746, 0.4487], ["O", 0.9001, 0.88, 0.8877], ["Ti", 0.3482, 0.3483, 0.5757], ["N", 0.8443, 0.6572, 0.7638], ["Er", 0.0436, 0.7801, 0.857], ["Er", 0.8284, 0.4515, 0.7494], ["Er", 0.5822, 0.4493, 0.5336], ["O", 0.9967, 0.0749, 0.7338], ["O", 0.9789, 0.7183, 0.5253], ["Er", 0.0515, 0.4324, 0.6484], ["O", 0.3601, 0.7693, 0.5374], ["O", 0.7317, 0.4456, 0.8141], ["O", 0.6866, 0.0763, 0.7463], ["Er", 0.5247, 0.76, 0.6635], ["Ti", 0.0087, 0.6874, 0.7693], ["N", 0.6755, 0.3724, 0.7209], ["Er", 0.3026, 0.6442, 0.5907], ["Er", 0.4973, 0.9185, 0.9404], ["N", 0.1691, 0.1618, 0.4504], ["O", 0.5971, 0.1025, 0.9758], ["O", 0.6304, 0.1802, 0.6635], ["O", 0.4013, 0.1714, 0.6546], ["Ti", 0.8498, 0.3347, 0.5008], ["O", 0.7375, 0.0646, 0.566], ["O", 0.969, 0.3, 0.9617], ["Ti", 0.1881, 0.9877, 0.594], ["Er", 0.5291, 0.9552, 0.7645], ["Er", 0.2195, 0.6903, 0.9322], ["O", 0.8153, 0.8014, 0.5733], ["O", 0.0664, 0.066, 0.5717], ["Er", 0.8039, 0.287, 0.6662], ["Er", 0.7916, 0.7339, 0.9182], ["Er", 0.3378, 0.2323, 0.7957], ["O", 0.2467, 0.3168, 0.5327], ["O", 0.4949, 0.3088, 0.9485], ["Er", 0.7997, 0.2714, 0.9249], ["N", 0.2635, 0.4844, 0.9509], ["O", 0.3232, 0.0093, 0.9516], ["Er", 0.8589, 0.7029, 0.6865], ["Er", 0.4519, 0.5042, 0.9267], ["O", 0.1377, 0.8514, 0.9142], ["O", 0.1822, 0.0321, 0.6474], ["O", 0.1598, 0.8329, 0.581], ["Er", 0.0514, 0.2615, 0.741], ["N", 0.8876, 0.3615, 0.4465], ["Ti", 0.7347, 0.7087, 0.8108], ["N", 0.3913, 0.4919, 0.5586], ["O", 0.7904, 0.4692, 0.5227], ["Er", 0.2744, 0.4992, 0.5018], ["O", 0.1523, 0.3531, 0.8661], ["O", 0.6585, 0.6006, 0.5684], ["N", 0.8959, 0.5762, 0.6267], ["O", 0.0709, 0.6093, 0.8136], ["O", 0.834, 0.8895, 0.7071], ["N", 0.5104, 0.2651, 0.5663], ["O", 0.5401, 0.0455, 0.467], ["Er", 0.3469, 0.0064, 0.6854], ["Er", 0.2862, 0.5127, 0.7291], ["N", 0.9408, 0.3738, 0.7014], ["Er", 0.5555, 0.4795, 0.6825], ["O", 0.3343, 0.6425, 0.8812], ["Er", 0.2422, 0.5036, 0.8445], ["Er", 0.7519, 0.992, 0.8688], ["O", 0.1706, 0.6099, 0.5487], ["Er", 0.0795, 0.4154, 0.9214], ["O", 0.7019, 0.738, 0.4717], ["Ti", 0.5456, 0.2706, 0.6216], ["Er", 0.704, 0.0058, 0.6782], ["Er", 0.2534, 0.0072, 0.8844], ["Er", 0.9053, 0.1568, 0.5835], ["O", 0.4143, 0.3627, 0.7115], ["O", 0.354, 0.148, 0.8538], ["O", 0.5427, 0.2649, 0.7972], ["N", 0.0849, 0.64, 0.7221], ["O", 0.1601, 0.1528, 0.7927], ["O", 0.6658, 0.8692, 0.9143], ["Er", 0.41, 0.7751, 0.8404], ["O", 0.2297, 0.6755, 0.4656], ["Er", 0.1487, 0.7877, 0.5126]]}, "structure_after_r2scan": {"lattice_angstrom": [[11.361, 0.0, 0.0], [0.0, 11.361, 0.0], [0.0, 0.0, 33.307]], "sites_fractional": [["Ge", 0.0833, 0.0371, 0.4387], ["Ge", 0.2543, 0.2725, 0.4216], ["Ge", 0.0055, 0.4843, 0.439], ["Ge", 0.2869, 0.7634, 0.4261], ["Ge", 0.4723, 0.9891, 0.4285], ["Ge", 0.7637, 0.2698, 0.4327], ["Ge", 0.4571, 0.482, 0.4375], ["Ge", 0.7383, 0.7485, 0.4215], ["Ge", 0.1143, 0.386, 0.3812], ["Ge", 0.375, 0.1314, 0.3831], ["Ge", 0.1381, 0.8803, 0.3863], ["Ge", 0.38, 0.6171, 0.382], ["Ge", 0.6166, 0.3817, 0.3898], ["Ge", 0.8876, 0.1204, 0.3921], ["Ge", 0.6185, 0.888, 0.3829], ["Ge", 0.889, 0.6152, 0.3893], ["Ge", 0.9973, 0.2473, 0.3429], ["Ge", 0.2533, 0.004, 0.341], ["Ge", 0.0008, 0.7539, 0.3443], ["Ge", 0.2483, 0.5, 0.3403], ["Ge", 0.5051, 0.2535, 0.3424], ["Ge", 0.7592, 0.0058, 0.3433], ["Ge", 0.5016, 0.7488, 0.3413], ["Ge", 0.7478, 0.5021, 0.3447], ["Ge", 0.125, 0.125, 0.2985], ["Ge", 0.375, 0.375, 0.2985], ["Ge", 0.125, 0.625, 0.2985], ["Ge", 0.375, 0.875, 0.2985], ["Ge", 0.625, 0.125, 0.2985], ["Ge", 0.875, 0.375, 0.2985], ["Ge", 0.625, 0.625, 0.2985], ["Ge", 0.875, 0.875, 0.2985], ["Ge", 0.0, 0.0, 0.2558], ["Ge", 0.25, 0.25, 0.2558], ["Ge", 0.0, 0.5, 0.2558], ["Ge", 0.25, 0.75, 0.2558], ["Ge", 0.5, 0.0, 0.2558], ["Ge", 0.75, 0.25, 0.2558], ["Ge", 0.5, 0.5, 0.2558], ["Ge", 0.75, 0.75, 0.2558], ["Ge", 0.125, 0.375, 0.2132], ["Ge", 0.375, 0.125, 0.2132], ["Ge", 0.125, 0.875, 0.2132], ["Ge", 0.375, 0.625, 0.2132], ["Ge", 0.625, 0.375, 0.2132], ["Ge", 0.875, 0.125, 0.2132], ["Ge", 0.625, 0.875, 0.2132], ["Ge", 0.875, 0.625, 0.2132], ["Ge", 0.0, 0.25, 0.1705], ["Ge", 0.25, 0.0, 0.1705], ["Ge", 0.0, 0.75, 0.1705], ["Ge", 0.25, 0.5, 0.1705], ["Ge", 0.5, 0.25, 0.1705], ["Ge", 0.75, 0.0, 0.1705], ["Ge", 0.5, 0.75, 0.1705], ["Ge", 0.75, 0.5, 0.1705], ["Ge", 0.125, 0.125, 0.1279], ["Ge", 0.375, 0.375, 0.1279], ["Ge", 0.125, 0.625, 0.1279], ["Ge", 0.375, 0.875, 0.1279], ["Ge", 0.625, 0.125, 0.1279], ["Ge", 0.875, 0.375, 0.1279], ["Ge", 0.625, 0.625, 0.1279], ["Ge", 0.875, 0.875, 0.1279], ["Ge", 0.0013, 0.9978, 0.0836], ["Ge", 0.2526, 0.2519, 0.0856], ["Ge", 0.9957, 0.4975, 0.0845], ["Ge", 0.25, 0.7512, 0.0851], ["Ge", 0.5029, 0.998, 0.0816], ["Ge", 0.7497, 0.252, 0.0859], ["Ge", 0.4999, 0.4943, 0.0859], ["Ge", 0.7487, 0.7498, 0.0823], ["Ge", 0.1235, 0.3705, 0.0434], ["Ge", 0.3752, 0.1309, 0.0409], ["Ge", 0.1351, 0.8788, 0.0395], ["Ge", 0.3707, 0.616, 0.0452], ["Ge", 0.625, 0.372, 0.0419], ["Ge", 0.8738, 0.131, 0.0431], ["Ge", 0.6271, 0.8719, 0.0339], ["Ge", 0.8628, 0.6116, 0.0399], ["Ge", 0.0264, 0.2217, 0.0014], ["Ge", 0.2397, 0.0313, 0.9953], ["Ge", 0.0041, 0.7361, 0.0057], ["Ge", 0.2279, 0.5129, 0.0004], ["Ge", 0.5165, 0.2362, 0.9965], ["Ge", 0.7401, 0.0376, 0.9925], ["Ge", 0.5105, 0.7068, 0.9992], ["Ge", 0.7117, 0.5085, 0.9932], ["Er", 0.906, 0.4935, 0.8388], ["N", 0.6766, 0.64, 0.6651], ["O", 0.5679, 0.6631, 0.8184], ["N", 0.6853, 0.1861, 0.8756], ["Ti", 0.3155, 0.3206, 0.6683], ["Er", 0.1315, 0.1986, 0.5183], ["N", 0.1042, 0.0987, 0.9794], ["N", 0.337, 0.4505, 0.7932], ["Er", 0.0038, 0.7219, 0.5966], ["N", 0.6068, 0.6106, 0.9691], ["Er", 0.546, 0.2283, 0.7278], ["O", 0.8602, 0.0945, 0.8212], ["Er", 0.0023, 0.9755, 0.9338], ["O", 0.7048, 0.8869, 0.8097], ["O", 0.6086, 0.9129, 0.6245], ["O", 0.2263, 0.3642, 0.6222], ["O", 0.2144, 0.8685, 0.8367], ["O", 0.9287, 0.7968, 0.9636], ["O", 0.3886, 0.8056, 0.6291], ["N", 0.4502, 0.3735, 0.6358], ["Er", 0.7925, 0.6817, 0.5277], ["Er", 0.4982, 0.2361, 0.8872], ["Er", 0.2251, 0.9508, 0.7765], ["Er", 0.5337, 0.4635, 0.813], ["Ti", 0.7397, 0.5659, 0.6198], ["O", 0.201, 0.8799, 0.7143], ["O", 0.9211, 0.3539, 0.8827], ["N", 0.3966, 0.8597, 0.4489], ["O", 0.1615, 0.6384, 0.6399], ["O", 0.3879, 0.8453, 0.7821], ["O", 0.0795, 0.9677, 0.4859], ["O", 0.0743, 0.0789, 0.8858], ["O", 0.4289, 0.617, 0.7013], ["N", 0.8138, 0.6735, 0.8556], ["O", 0.9566, 0.2635, 0.5296], ["Er", 0.5998, 0.1286, 0.5236], ["O", 0.8256, 0.0685, 0.9479], ["O", 0.187, 0.3784, 0.703], ["Er", 0.0319, 0.2127, 0.8407], ["N", 0.3563, 0.0199, 0.5817], ["Ti", 0.1299, 0.7477, 0.6826], ["N", 0.4572, 0.4163, 0.8714], ["N", 0.0033, 0.8104, 0.6577], ["N", 0.5885, 0.9065, 0.5431], ["O", 0.8555, 0.091, 0.648], ["O", 0.7501, 0.4249, 0.9512], ["Er", 0.8548, 0.9819, 0.7682], ["O", 0.1184, 0.6354, 0.9862], ["N", 0.4823, 0.5632, 0.4843], ["Ti", 0.453, 0.8939, 0.5834], ["O", 0.0003, 0.8531, 0.7894], ["Er", 0.7371, 0.2485, 0.8137], ["O", 0.5217, 0.92, 0.7031], ["O", 0.4283, 0.9059, 0.8815], ["N", 0.9371, 0.3395, 0.7933], ["O", 0.4126, 0.7542, 0.959], ["N", 0.7153, 0.2527, 0.4866], ["Er", 0.9945, 0.9954, 0.6784], ["O", 0.9376, 0.3146, 0.6216], ["O", 0.6872, 0.4029, 0.6286], ["Ti", 0.7074, 0.9273, 0.5795], ["N", 0.3794, 0.0783, 0.7528], ["Er", 0.5003, 0.7716, 0.4976], ["O", 0.086, 0.5987, 0.8936], ["N", 0.3341, 0.3848, 0.4504], ["O", 0.9001, 0.8839, 0.8868], ["Ti", 0.3534, 0.3629, 0.5803], ["N", 0.8257, 0.6616, 0.7645], ["Er", 0.0448, 0.7812, 0.8562], ["Er", 0.8226, 0.4535, 0.75], ["Er", 0.5774, 0.4696, 0.5358], ["O", 0.9802, 0.0899, 0.7335], ["O", 0.969, 0.7222, 0.5279], ["Er", 0.0464, 0.4445, 0.6526], ["O", 0.3848, 0.7807, 0.5479], ["O", 0.729, 0.4426, 0.8142], ["O", 0.679, 0.0786, 0.7431], ["Er", 0.5199, 0.7568, 0.6712], ["Ti", 0.9881, 0.6975, 0.7706], ["N", 0.675, 0.3699, 0.7201], ["Er", 0.2963, 0.6618, 0.5926], ["Er", 0.4945, 0.9161, 0.9385], ["N", 0.1638, 0.1703, 0.4519], ["O", 0.6013, 0.1093, 0.9762], ["O", 0.6204, 0.1821, 0.6616], ["O", 0.3574, 0.1729, 0.671], ["Ti", 0.8422, 0.35, 0.5011], ["O", 0.7468, 0.0849, 0.5666], ["O", 0.9748, 0.3026, 0.9596], ["Ti", 0.1986, 0.9955, 0.5956], ["Er", 0.5276, 0.9593, 0.7663], ["Er", 0.2227, 0.6906, 0.9302], ["O", 0.8192, 0.8125, 0.5793], ["O", 0.0909, 0.0961, 0.5712], ["Er", 0.8065, 0.2867, 0.669], ["Er", 0.793, 0.7484, 0.917], ["Er", 0.34, 0.2264, 0.7986], ["O", 0.2483, 0.3336, 0.5356], ["O", 0.486, 0.3093, 0.9506], ["Er", 0.8067, 0.2672, 0.924], ["N", 0.2656, 0.486, 0.9489], ["O", 0.3248, 0.0105, 0.9501], ["Er", 0.8581, 0.7107, 0.6893], ["Er", 0.4552, 0.5022, 0.929], ["O", 0.1395, 0.852, 0.9133], ["O", 0.1716, 0.0182, 0.6488], ["O", 0.1534, 0.8469, 0.5783], ["Er", 0.0474, 0.2694, 0.7435], ["N", 0.8877, 0.3709, 0.4468], ["Ti", 0.7255, 0.7143, 0.8122], ["N", 0.3917, 0.5073, 0.5636], ["O", 0.7761, 0.4875, 0.5191], ["Er", 0.2783, 0.5129, 0.5064], ["O", 0.1555, 0.3441, 0.8684], ["O", 0.6597, 0.6104, 0.5713], ["N", 0.8968, 0.585, 0.6285], ["O", 0.0486, 0.618, 0.8134], ["O", 0.8254, 0.8978, 0.7063], ["N", 0.5208, 0.2834, 0.5635], ["O", 0.534, 0.0582, 0.4697], ["Er", 0.3382, 0.9975, 0.6878], ["Er", 0.2961, 0.5119, 0.7343], ["N", 0.9375, 0.3789, 0.7034], ["Er", 0.5584, 0.4784, 0.6835], ["O", 0.3438, 0.6389, 0.883], ["Er", 0.2682, 0.4845, 0.8519], ["Er", 0.7521, 0.9962, 0.867], ["O", 0.1749, 0.6249, 0.547], ["Er", 0.0801, 0.4186, 0.9199], ["O", 0.697, 0.742, 0.4723], ["Ti", 0.5693, 0.2847, 0.618], ["Er", 0.6904, 0.0092, 0.678], ["Er", 0.2526, 0.003, 0.8839], ["Er", 0.9174, 0.1652, 0.5864], ["O", 0.415, 0.3741, 0.7141], ["O", 0.3605, 0.1439, 0.8559], ["O", 0.5436, 0.2665, 0.7951], ["N", 0.0514, 0.6553, 0.72], ["O", 0.1584, 0.1602, 0.7939], ["O", 0.6657, 0.8792, 0.9138], ["Er", 0.4069, 0.7691, 0.8397], ["O", 0.2316, 0.6871, 0.4688], ["Er", 0.1336, 0.791, 0.5141]]}, "definitions": "The barrier for holes is the channel's valence edge less the insulator's, and that for electrons is the insulator's conduction edge less the channel's. By our own rule, the glass's valence edge passes over one filled level for every 20 anions, which in oxides usually puts it 0.2 to 0.7 eV under the highest, and with nitrogen can put it further. Its conduction edge passes over up to as many empty levels that are spread over fewer than ten atoms.", "notes_on_the_results": {"why_null": "Most of this design's stacks have no gap, so charge can cross their interfaces and pin the line-up. The mean barriers are left null, as are those of each stack with no gap."}, "run_times": ["r²SCAN and HSE06 on the channel's crystal in our DFT code (8 atoms): 44 s on 16 vCPUs (Intel Xeon).", "melt, quench and vibrations of the glass with PET-MAD, 6 runs (103 atoms): 1,986 to 2,089 s each on 4 vCPUs (AMD EPYC).", "r²SCAN relaxation of the glass in our DFT code, 6 runs (103 atoms): 227 to 1,022 s each on 16 vCPUs (AMD EPYC, Intel Xeon).", "levels of the glass in our DFT code, once with HSE06 and twice with dielectric-dependent PBE0, 6 runs (103 atoms): 323 to 1,323 s each on 16 vCPUs (AMD EPYC, Intel Xeon).", "melt and quench of the insulator on the channel with PET-MAD, 10 runs (231 atoms): 591 to 1,296 s each on 16 vCPUs (AMD EPYC, Intel Xeon).", "r²SCAN relaxation of the stack in our DFT code, 10 runs (231 atoms): 467 to 836 s each on 16 vCPUs (AMD EPYC, Intel Xeon)."]}